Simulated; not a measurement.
{"film": "amorphous In–Zn oxide (In:Zn = 1:2)", "defect": "one N in place of an O", "method": "Plane-wave PAW DFT in our DFT code, at the one k-point (¼, ¼, ¼) and at the film's own fixed lattice. r²SCAN found the structures, with the middle of a smooth cutoff at 330 eV in the searches and then at 540 eV. HSE06, DD-PBE0 and HISS are single points at those structures, at 510 eV. DD-PBE0 has 1/ε∞ = 0.249 of exact exchange, by the film's calculated ε∞, and HISS is a double range-separated hybrid. An even number of electrons was relaxed without spin, and then tested for a lower magnetic state in r²SCAN, but not in the hybrids. \"HSE06, relaxed\" is no single point, but has each structure converged again in HSE06. At each charge DFT relaxed starting structures about the site. Where a first round of those gave a form of the wanted sort, with an even number of electrons, a learned potential proposed more. The lowest form of that sort was taken, which needn't be the lowest in the cell. Where hops were searched, it then settled, step by step, into any lower minimum that it reaches with its charge kept, either over less than 0.2 eV or, if that minimum is no hop away, by a way no higher than its lowest hop. The film wasn't annealed about it. At −1 it's the ion N³⁻ at the chosen O's site, or within 2.5 Å of it. At 0 that N has one hole, and at +1 it's bonded to a neighbouring O, wherever the two then lie. A lone N with two holes, or one that is bonded to several O, wasn't searched. A single hole counts as trapped if two atoms have at least 0.45 of its spin in r²SCAN, by Hirshfeld's moments. r²SCAN tends to spread a hole, and to distort the film too little about it. It may find none where a hybrid would, and the hybrids' single points may bind one too weakly. That, or a missed form, would make the correlation energy U too low. A formation energy has the Fermi level at the same method's conduction edge, counts N from ½N₂ and O from ½O₂ at rest, and has Kumagai and Oba's correction for a charge's images. A level (q/q′) is the Fermi level at which those charges' lowest forms tie. Unless they say otherwise, levels are counted from the same method's conduction edge in the perfect cell, with its atoms at rest, so a positive one is in the band. The valence edge is that cell's highest filled level, and a level under it means that the holes would rather be in the band. Two charges' forms may lie at different places, and what is calculated from both then includes the energy of that move. A site that has no such form, as one that traps nothing, has no value. Two sites that lead to one form count once. Each quantity is over the sites that have it in all the methods shown, if there are at least four, and a method that lacks over a fifth of its sites isn't shown. Any groups are by the metals about the defect's anion, or for a level or a filling about the O that was taken out.", "film's_making": "The film is modelled by 7 cubic, periodic and stoichiometric cells of 156 atoms, with no surface and no hydrogen of their own. A learned potential cooled each from a melt, at 10 K/ps from 1,900 to 700 K, at no pressure. 1 more of this film's cells was dropped for beginning to crystallise. r²SCAN relaxed the cells to zero pressure, though a cube keeps a shear stress of about 1 GPa, and aged them: it put a vacancy (neutral, and +2) or a proton at each O, or a hydride beside each metal atom, relaxed, undid that and relaxed again, and kept any form that was over 0.04 eV lower with no O–O or metal–metal bond. A wider search can still find lower ones. A sputtered or ALD film isn't made so, and its structure may differ.", "known_errors": {"levels": "At 30 sites of ten such defects in three compositions, r²SCAN's search was repeated with up to twice the starts and other random shakes. Of their 55 forms, 51 kept their energy within 0.05 eV. The other four differed by 0.3 to 0.5 eV (20 to 35% of r²SCAN's mean gap), two each way, so a search can miss a lower form. In cells four times as large, relaxed again in r²SCAN at the lower cutoff and with no new search, 55 formation energies moved by 0.13 eV, and 39 levels by 0.12 (root mean squares; both about 9% of that gap). Those of charged added O, of two holes and of two trapped electrons moved by up to 0.5. At the same structures, 16 r²SCAN levels differed in VASP by 0.04 eV, and 47 formation energies by 0.08 (root mean squares; 3 and 6% of that gap). From each method's conduction edge, 27 two-electron levels of added O, and of N, F or Cl in an O's place, lay on average 0.60 eV higher in r²SCAN than in the RPA with G₀W₀'s edge, and 0.42 higher in HSE06 (20 and 14% of G₀W₀'s gap). DD-PBE0's and HISS's differed from the RPA's by 2 and 4% of it (root mean squares)."}, "lab_check": {"levels": "No energy or level of this defect in an amorphous film was compared with a measurement, so those and their trends with composition are unchecked. In crystals, the enthalpies of making Zn₃N₂, GaN and InN from their metals' oxides and N₂, with O₂ given off, were compared with measured ones, at 298 K and with r²SCAN's harmonic modes. HSE06's were 8% too low (0.39 eV for each N; a root mean square), which misses our bar of 0.2 eV, DD-PBE0's 8%, r²SCAN's 6% and HISS's 3%. HSE06's changes between metals were off by 22% of the measured changes, within our bar of 50%. In crystalline ZnO, the (0/−1) level's depth under the conduction edge was compared with a measured optical threshold. HSE06's was 45% too shallow (0.95 eV), which misses our bar of 0.3 eV, r²SCAN's 72%, DD-PBE0's 30% and HISS's 27%, though a threshold can overstate a level's depth. There HSE06 puts most of the neutral form's hole on N, as is observed. The level's change between oxides is unchecked. HSE06's gap of amorphous InGaZnO₄ is 21% under measured ones, and DD-PBE0's and HISS's are 8 to 9% over."}, "density_g/cm³": 6.17, "sites": "14 in 7 cells, each an O that was chosen at random, apart from its cell's others", "of_which_are_in_a_lower_form_of_their_cell,_to_which_the_defect_led,_and_needn't_be_typical": 3, "mean_gap_eV": {"r²SCAN": 0.96, "HSE06": 2.06, "DD-PBE0": 2.74, "HISS": 2.96, "HSE06, relaxed": 2.12}, "sites_with_a_form_from_r²SCAN's_search,_by_charge": {"+1": 14, "0": 14, "−1": 14}, "sites_with_both_even_charges,_by_the_stablest_at_the_conduction_edge": {"r²SCAN": {"−1": 12, "0": 2}, "HSE06": {"−1": 14}, "DD-PBE0": {"−1": 14}, "HISS": {"−1": 14}, "HSE06, relaxed": {"−1": 13}}, "the level (+1/−1) from the conduction edge, in eV": {"sites": 13, "mean": {"r²SCAN": -0.33, "HSE06": -0.49, "DD-PBE0": -0.79, "HISS": -0.89, "HSE06, relaxed": -0.51}, "standard_deviation": {"r²SCAN": 0.2, "HSE06": 0.21, "DD-PBE0": 0.21, "HISS": 0.23, "HSE06, relaxed": 0.21}, "least": {"r²SCAN": -0.68, "HSE06": -0.87, "DD-PBE0": -1.17, "HISS": -1.31, "HSE06, relaxed": -0.88}, "most": {"r²SCAN": -0.03, "HSE06": -0.14, "DD-PBE0": -0.44, "HISS": -0.5, "HSE06, relaxed": -0.17}}, "the level (+1/0) from the conduction edge, in eV": {"sites": 13, "mean": {"r²SCAN": -0.4, "HSE06": -0.39, "DD-PBE0": -0.7, "HISS": -0.91, "HSE06, relaxed": -0.42}, "standard_deviation": {"r²SCAN": 0.34, "HSE06": 0.41, "DD-PBE0": 0.41, "HISS": 0.5, "HSE06, relaxed": 0.4}, "least": {"r²SCAN": -0.85, "HSE06": -0.99, "DD-PBE0": -1.3, "HISS": -1.68, "HSE06, relaxed": -0.99}, "most": {"r²SCAN": 0.25, "HSE06": 0.33, "DD-PBE0": 0.02, "HISS": -0.09, "HSE06, relaxed": 0.31}}, "the level (0/−1) from the conduction edge, in eV": {"sites": 14, "mean": {"r²SCAN": -0.26, "HSE06": -0.59, "DD-PBE0": -0.89, "HISS": -0.88, "HSE06, relaxed": -0.61}, "standard_deviation": {"r²SCAN": 0.25, "HSE06": 0.31, "DD-PBE0": 0.31, "HISS": 0.39, "HSE06, relaxed": 0.3}, "least": {"r²SCAN": -0.76, "HSE06": -1.23, "DD-PBE0": -1.53, "HISS": -1.67, "HSE06, relaxed": -1.21}, "most": {"r²SCAN": 0.21, "HSE06": -0.14, "DD-PBE0": -0.43, "HISS": -0.45, "HSE06, relaxed": -0.17}}, "the level (+1/−1) over the valence edge, in eV": {"sites": 13, "mean": {"r²SCAN": 0.65, "HSE06": 1.58, "DD-PBE0": 1.96, "HISS": 2.07, "HSE06, relaxed": 1.61}, "standard_deviation": {"r²SCAN": 0.23, "HSE06": 0.25, "DD-PBE0": 0.25, "HISS": 0.26, "HSE06, relaxed": 0.24}, "least": {"r²SCAN": 0.23, "HSE06": 1.11, "DD-PBE0": 1.49, "HISS": 1.58, "HSE06, relaxed": 1.16}, "most": {"r²SCAN": 0.96, "HSE06": 1.96, "DD-PBE0": 2.33, "HISS": 2.45, "HSE06, relaxed": 1.97}}, "the level (+1/0) over the valence edge, in eV": {"sites": 13, "mean": {"r²SCAN": 0.57, "HSE06": 1.68, "DD-PBE0": 2.05, "HISS": 2.06, "HSE06, relaxed": 1.7}, "standard_deviation": {"r²SCAN": 0.36, "HSE06": 0.42, "DD-PBE0": 0.42, "HISS": 0.5, "HSE06, relaxed": 0.41}, "least": {"r²SCAN": 0.06, "HSE06": 1.1, "DD-PBE0": 1.47, "HISS": 1.32, "HSE06, relaxed": 1.14}, "most": {"r²SCAN": 1.24, "HSE06": 2.43, "DD-PBE0": 2.8, "HISS": 2.86, "HSE06, relaxed": 2.45}}, "the level (0/−1) over the valence edge, in eV": {"sites": 14, "mean": {"r²SCAN": 0.71, "HSE06": 1.47, "DD-PBE0": 1.85, "HISS": 2.07, "HSE06, relaxed": 1.51}, "standard_deviation": {"r²SCAN": 0.28, "HSE06": 0.35, "DD-PBE0": 0.35, "HISS": 0.43, "HSE06, relaxed": 0.32}, "least": {"r²SCAN": 0.21, "HSE06": 0.83, "DD-PBE0": 1.2, "HISS": 1.27, "HSE06, relaxed": 0.91}, "most": {"r²SCAN": 1.14, "HSE06": 1.91, "DD-PBE0": 2.3, "HISS": 2.59, "HSE06, relaxed": 1.9}}, "the correlation energy U, which is the second electron's level less the first's, in eV": {"sites": 13, "mean": {"r²SCAN": 0.15, "HSE06": -0.19, "DD-PBE0": -0.18, "HISS": 0.03, "HSE06, relaxed": -0.18}, "standard_deviation": {"r²SCAN": 0.45, "HSE06": 0.6, "DD-PBE0": 0.61, "HISS": 0.79, "HSE06, relaxed": 0.57}, "least": {"r²SCAN": -0.63, "HSE06": -1.25, "DD-PBE0": -1.27, "HISS": -1.36, "HSE06, relaxed": -1.19}, "most": {"r²SCAN": 0.84, "HSE06": 0.65, "DD-PBE0": 0.67, "HISS": 1.23, "HSE06, relaxed": 0.62}}, "the formation energy at charge +1, in eV": {"sites": 13, "mean": {"r²SCAN": 4.95, "HSE06": 5.07, "DD-PBE0": 5.39, "HISS": 5.71, "HSE06, relaxed": 5.09}, "standard_deviation": {"r²SCAN": 0.39, "HSE06": 0.43, "DD-PBE0": 0.43, "HISS": 0.5, "HSE06, relaxed": 0.43}, "least": {"r²SCAN": 4.24, "HSE06": 4.33, "DD-PBE0": 4.64, "HISS": 4.86, "HSE06, relaxed": 4.34}, "most": {"r²SCAN": 5.55, "HSE06": 5.69, "DD-PBE0": 6.01, "HISS": 6.44, "HSE06, relaxed": 5.68}}, "the formation energy at charge 0, in eV": {"sites": 14, "mean": {"r²SCAN": 4.54, "HSE06": 4.67, "DD-PBE0": 4.68, "HISS": 4.79, "HSE06, relaxed": 4.66}, "standard_deviation": {"r²SCAN": 0.19, "HSE06": 0.17, "DD-PBE0": 0.18, "HISS": 0.2, "HSE06, relaxed": 0.17}, "least": {"r²SCAN": 4.2, "HSE06": 4.34, "DD-PBE0": 4.34, "HISS": 4.48, "HSE06, relaxed": 4.34}, "most": {"r²SCAN": 4.83, "HSE06": 4.99, "DD-PBE0": 5.02, "HISS": 5.22, "HSE06, relaxed": 4.95}, "HSE06's_mean_by_the_metals": {"In2Zn": "4.70 at 3 sites", "In2Zn2": "4.67 at 3 sites"}}, "the formation energy at charge −1, in eV": {"sites": 14, "mean": {"r²SCAN": 4.28, "HSE06": 4.08, "DD-PBE0": 3.79, "HISS": 3.91, "HSE06, relaxed": 4.05}, "standard_deviation": {"r²SCAN": 0.26, "HSE06": 0.28, "DD-PBE0": 0.28, "HISS": 0.3, "HSE06, relaxed": 0.28}, "least": {"r²SCAN": 3.86, "HSE06": 3.63, "DD-PBE0": 3.34, "HISS": 3.39, "HSE06, relaxed": 3.61}, "most": {"r²SCAN": 4.82, "HSE06": 4.64, "DD-PBE0": 4.35, "HISS": 4.44, "HSE06, relaxed": 4.6}}, "the energy of filling the same site's vacancy from ½N₂, from charge 0 to −1, with electrons at the conduction edge, in eV": {"sites": 11, "mean": {"r²SCAN": 1.09, "HSE06": 1.1, "DD-PBE0": 0.8, "HISS": 0.5, "HSE06, relaxed": 1.07}, "standard_deviation": {"r²SCAN": 0.34, "HSE06": 0.36, "DD-PBE0": 0.36, "HISS": 0.38, "HSE06, relaxed": 0.36}, "least": {"r²SCAN": 0.41, "HSE06": 0.34, "DD-PBE0": 0.03, "HISS": -0.35, "HSE06, relaxed": 0.31}, "most": {"r²SCAN": 1.52, "HSE06": 1.59, "DD-PBE0": 1.28, "HISS": 0.94, "HSE06, relaxed": 1.55}, "note": "Those that have it needn't be typical."}, "the energy of filling the same site's vacancy from ½N₂, from charge +2 to −1, with electrons at the conduction edge, in eV": {"sites": 11, "mean": {"r²SCAN": 1.64, "HSE06": 1.29, "DD-PBE0": 0.39, "HISS": 0.09, "HSE06, relaxed": 1.21}, "standard_deviation": {"r²SCAN": 1.03, "HSE06": 1.05, "DD-PBE0": 1.05, "HISS": 1.09, "HSE06, relaxed": 1.06}, "least": {"r²SCAN": -0.14, "HSE06": -0.4, "DD-PBE0": -1.31, "HISS": -1.63, "HSE06, relaxed": -0.46}, "most": {"r²SCAN": 3.67, "HSE06": 3.45, "DD-PBE0": 2.55, "HISS": 2.38, "HSE06, relaxed": 3.38}, "note": "Those that have it needn't be typical."}}